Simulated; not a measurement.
{"material": "amorphous Ge₅₀Se₂₅Te₂₅", "nominal_atomic_percent": {"Ge": 50.0, "Se": 25.0, "Te": 25.0}, "how_its_cells_were_made": "A learned potential (a NEP) cooled 6 melts of about 100 atoms (starting temperature 1200 K) at 0.7 K/ps, under 0.3 GPa, and another, PET-MAD, annealed them. VASP, in r²SCAN+rVV10 without spin, then relaxed each glass's atoms and volume at 0 K. The melts were cooled under a load, which was chosen to bring six trial glasses near their measured densities. So fast a quench leaves more disorder than a real glass has, and the composition may really crystallise or unmix.", "cell": "Number 5 of 6. One cell's values scatter about the glass's.", "atoms_in_the_cell": {"Ge": 50, "Se": 25, "Te": 25}, "structure": {"method": "A learned potential's quench, last relaxed in r²SCAN+rVV10 by our DFT code.", "cubic_cell_side_angstrom": 14.029, "positions_angstrom": {"Ge": [[8.31, 12.17, 7.54], [4.75, 1.83, 10.59], [10.92, 4.18, 6.16], [1.51, 1.55, 0.71], [4.61, 12.03, 7.99], [3.66, 8.59, 5.52], [1.56, 13.77, 6.44], [8.94, 5.31, 0.88], [7.04, 6.44, 6.78], [9.93, 5.3, 9.55], [10.49, 5.79, 11.86], [4.9, 9.67, 8.96], [9.57, 0.29, 13.54], [3.1, 7.85, 8.76], [5.22, 12.05, 5.55], [8.9, 0.82, 5.03], [13.44, 7.35, 9.24], [5.25, 2.65, 2.08], [6.64, 13.78, 4.29], [12.31, 13.92, 2.08], [13.83, 8.53, 13.16], [1.25, 3.83, 11.92], [9.83, 8.96, 9.2], [6.13, 6.42, 11.71], [0.7, 10.44, 4.43], [10.47, 1.38, 3.09], [0.91, 2.26, 7.26], [9.55, 7.31, 2.43], [2.7, 8.72, 0.9], [12.59, 2.79, 12.41], [6.99, 12.87, 1.83], [3.35, 4.67, 13.36], [1.3, 6.12, 5.88], [6.49, 4.85, 1.52], [13.94, 3.06, 4.06], [5.91, 8.01, 2.95], [5.9, 9.71, 5.04], [12.48, 8.64, 4.38], [11.44, 11.26, 1.41], [6.96, 13.23, 11.2], [2.45, 4.52, 9.8], [8.77, 2.11, 8.41], [3.45, 9.8, 12.63], [10.56, 12.04, 11.29], [13.16, 5.01, 2.64], [3.2, 12.87, 1.05], [0.64, 11.7, 12.17], [8.55, 10.24, 4.13], [12.91, 10.99, 8.19], [12.05, 13.08, 9.43]], "Se": [[1.95, 3.55, 5.25], [12.62, 2.24, 5.94], [8.69, 1.46, 1.42], [0.42, 0.9, 3.06], [10.3, 3.81, 13.15], [2.98, 3.48, 1.57], [6.92, 5.84, 3.69], [1.25, 6.89, 0.27], [13.52, 0.7, 9.77], [13.86, 3.44, 0.43], [8.71, 1.03, 11.46], [12.97, 6.22, 5.06], [10.46, 11.72, 3.6], [10.94, 3.24, 9.01], [0.59, 5.24, 8.27], [4.05, 3.17, 8.63], [11.13, 6.89, 8.22], [8.53, 11.52, 9.98], [12.0, 0.47, 13.6], [10.75, 10.29, 7.29], [1.43, 9.5, 11.19], [3.6, 6.49, 10.75], [2.45, 12.85, 8.53], [7.98, 9.15, 1.92], [8.52, 3.04, 6.01]], "Te": [[5.47, 0.59, 0.4], [7.04, 9.09, 7.48], [11.93, 8.37, 1.69], [5.08, 1.83, 4.56], [4.9, 6.79, 0.4], [11.72, 9.67, 11.04], [5.03, 10.92, 1.6], [5.84, 9.51, 11.42], [2.89, 12.53, 4.41], [0.79, 10.84, 0.88], [13.33, 12.4, 5.84], [8.74, 7.33, 12.96], [1.39, 9.34, 6.81], [9.86, 7.97, 5.0], [4.32, 6.31, 6.84], [10.23, 0.03, 7.3], [2.44, 7.54, 3.46], [13.08, 6.12, 11.69], [5.69, 3.64, 12.43], [3.29, 12.45, 12.34], [2.31, 1.47, 11.75], [10.65, 4.05, 3.27], [7.34, 5.18, 9.21], [8.95, 11.81, 13.73], [6.31, 13.97, 8.59]]}}, "density": {"method": "The volume that VASP's r²SCAN+rVV10 gave after the learned potential's quench.", "known_error": "It was about 4% under the measured density in 32 chalcogenide glasses and films.", "g_per_cm3": 5.29}, "thermal_conductivity": {"method": "Calculated by the harmonic theory of Allen and Feldman, in r²SCAN+rVV10 without spin, by our plane-wave PAW DFT code. That relaxed the cell's atoms again at its volume, to 0.003 eV/Å, and found its force constants by perturbation theory, at 300 eV and Γ. They were interpolated to 4×4×4 wavevectors. The long-ranged forces of the Born charges are left out in this cell, where the filled and empty levels at that k-point, which may be a defect's, lie within 0.5 eV, and the levels there are smeared by 0.05 eV. A mode's diffusivity sums its couplings to the others by the heat flux, and we gave that sum's delta function a Gaussian's standard deviation of 0.36 meV, which is four spacings of the lower half of the modes. The modes have Bose–Einstein statistics, and the structure is frozen at every temperature. Anharmonicity, the long free paths of sound waves, any electrons' heat and a film's interfaces are left out.", "known_error": "It usually reads low, and it failed its check on changes. For about 35 chalcogenide glasses and films at room temperature, it gave a median of about 0.75 of the measured value, and 0.6 to 1.15 for eight in ten. Most bulk selenides read about 0.7, as did Ge₂Sb₂Te₅, the best-measured film, while one laboratory's films and two Te-rich glasses mostly read high. It followed the changes among bulk Ge–Ga–Se glasses, but among like tellurides it did worse than assuming none. Other temperatures are unchecked, and many such glasses soften or crystallise below 600 K.", "cautions": ["Some of these results are doubtful; see the notes after them."], "at_300_k_w_per_m_k": 0.196, "along_x_y_and_z_at_300_k_w_per_m_k": [0.188, 0.205, 0.194], "by_temperature_w_per_m_k": {"100 K": 0.178, "150 K": 0.188, "200 K": 0.193, "250 K": 0.195, "300 K": 0.196, "400 K": 0.197, "500 K": 0.198, "600 K": 0.198}, "notes_on_the_results": {"cautions": ["In this cell, some interpolated modes away from Γ are imaginary, and are left out."]}}, "run_times": ["r²SCAN+rVV10 relaxation, perturbation theory and Allen–Feldman sums in our DFT code (100 atoms): 844 s on 16 vCPUs (AMD EPYC)."]}